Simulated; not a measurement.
{"fragment": "Si3H8", "formula": "Si3H8", "covered_by": "iPr-amd*, 2 in the cell, or 1.3 a nm²", "abbreviations": {"iPr-amd": "N,N'-diisopropylacetamidinate, C8H17N2"}, "face": "CoSi(100)", "about": "Part of a network of reactions for the thermal atomic layer deposition of CoSi on itself. The slab was cut from the crystal at rev-vdW-DF2's lattice (a = 4.419 Å), and is 7.5 Å thick, with its lowest 50% of atoms held and Co and Si outermost. In rev-vdW-DF2 it had the lowest surface energy, by only 1 to 3%, of 29 endings of 6 low-index faces that aren't polar, each in its smallest cell, at chemical potentials midway between those of the film's equilibria with its two neighbouring solids. In rev-vdW-DF2's tests of this slab with Cl, CO and an adatom, a finer k-mesh than the energies' moved an energy of adsorption by up to 0.008 eV (0.5%), a wider cell (where the site was the same) by 0.005 eV (0.3%), and more held layers by 0.01 eV (0.7%), where the percentages are of those energies' mean size. The clean slab has no moment in rev-vdW-DF2, but r²SCAN+rVV10 has a magnetic state that is 20 meV an atom lower, which isn't used.", "method": "Plane-wave PAW DFT in our DFT code. rev-vdW-DF2 made the structures and vibrations, from starts that learned potentials proposed, and r²SCAN+rVV10, optB88-vdW and RPBE are single points on those structures. optB88-vdW is close kin to rev-vdW-DF2, so their agreement shows little. RPBE has no dispersion, so it binds large fragments too weakly, to the slab and to each other. A star marks what is adsorbed. Energies are electronic, with no zero-point energy unless they say so. PET-MAD ran with D3 dispersion. The slab is Co64Si64, with its lowest 64 atoms held, in a cell of 1.56 nm² by 25 Å, with a dipole correction. Its k-mesh is 2×2 shifted for structures and 2×2 shifted for energies, which are extrapolated from a Gaussian smearing of 0.2 eV. Each energy had a search for lower electronic states. rev-vdW-DF2's also tested for a magnet, and the other methods have spin only where it found one. In a bond or a structure the slab's atoms are marked (s) and the layer's (l), and z is from the slab's highest atom under the layer alone. Atoms count as bonded within 1.22 times the sum of their covalent radii plus 0.1 Å, and hollows of different stacking aren't told apart. Wavenumbers are with the slab held still, so by the reduced mass the stretch of a bond to one of its atoms is too low, by up to about half where that atom is much the lighter. The layer is held still too, so the stretch of a heavy atom's bond to one of its light atoms can be several times too low. The layer's copies are spectators, and whatever the equation names is added to them. Every structure has that same count, which stay whole on the slab but are arranged anew, and its energy is taken against the layer alone, as its own search arranged it, which needn't be the lowest way. What is added can squeeze the spectators into the rest of a small cell, which can cost more than on a wide face at this coverage. Only a metal atom that is added, bare or in a complex, may bond to spectators, and not if one of its ligands is their like. Any other bond to one counts as another species, and so as another step. Whether such a layer would form, or last at a process's temperature, isn't tested here.", "the_layer_alone_in_rev-vdW-DF2": {"copies_by_their_bonds": {"N to 1 Co; N to 1 Si": 2}}, "known_errors": ["Against 9 binding energies of H, O and small molecules on Ru, Rh and Ir, derived from measurements, the mean absolute error was 0.33 eV (29% of the mean size) in rev-vdW-DF2, 0.49 (43%) in r²SCAN+rVV10, 0.33 (29%) in optB88-vdW and 0.29 (25%) in RPBE. In rev-vdW-DF2, all of them were too strong. RPBE's error is mostly that of NH₃ and two alkanes, which it binds too weakly or not at all. In rev-vdW-DF2, 7 differences between them of over 0.2 eV (0.61 on average) were 25% off, and 100% had the right sign. So rev-vdW-DF2 missed our pass mark (0.2 eV and 25%, with differences under 50% off and 85% right in sign). Trends between faces are barely tested. No measured case had a halogen, a precursor or a large ligand, or was on Mo or a compound.", "That check is of clean faces. Among spectators only two values were checked, water's binding among O on Ru and CO's barrier to burning among O on Rh (with 0.44 of a layer, against the measured 0.5), and the mean absolute error was 0.18 eV (20% of the mean size) in rev-vdW-DF2, 0.33 (37%) in r²SCAN+rVV10, 0.18 (21%) in optB88-vdW and 0.27 (30%) in RPBE. These are too few for a pass.", "A lower arrangement may exist. A fragment that is no step's reactant has seldom had such a start.", "Of 161 random states and tops on covered faces, a search twice as long from another seed found one lower by over 0.1 eV for 29 (18%), by 1.12 eV at most, and only a higher one for 25. It found one for 1 of the 2 that had none.", "In 14 random cases with no spin in the narrower cells, VASP's r²SCAN+rVV10 gave the saddles' heights over their two ends within 0.008 eV of this program's on average (1.0% of their mean size), and 0.04 eV at worst."], "search": "The learned potential PET-MAD relaxed 56 starts, and then 32 changes to the lowest. The starts brought the free molecule down onto the layer or into a hole in it, or took its poses from the clean face, so a lower form may lie behind a barrier. Some were set aside, as it broke up (23 starts). Another learned potential relaxed the lowest again. DFT relaxed 4 of the proposed structures.", "reaction": "Si3H8(g) → Si3H8*", "its_energy_eV": {"covered": {"rev-vdW-DF2": -3.19, "r²SCAN+rVV10": -3.73, "optB88-vdW": -2.94, "RPBE": -1.08, "range": "2.65 eV, 97% of their mean size (0.79 eV without RPBE)", "signs": "agree"}, "clean": {"rev-vdW-DF2": -3.47, "r²SCAN+rVV10": -4.01, "optB88-vdW": -3.15, "RPBE": -2.1}}, "rise_from_the_clean_face_eV": {"rev-vdW-DF2": 0.28, "r²SCAN+rVV10": 0.28, "optB88-vdW": 0.21, "RPBE": 1.02, "range": "0.81 eV, 181% of their mean size (0.07 eV without RPBE)", "signs": "agree"}, "entrance": "PET-MAD pressed the molecule through the layer onto the slab and lifted it off in several ways, and DFT relaxed only the highest point of the lowest one or two, with the height of its centre held and springs that keep its bonds from stretching far, which can raise it. A point whose layer then moved by over 0.8 Å is passed over, so the easiest way in may be lower. It lay 6.4 Å from the slab, and at -0.25 eV against the free molecule in rev-vdW-DF2. So no clear barrier over the gas was seen, but the potential may hide one further in. The layer moved by up to 0.4 Å in that relaxation, so a point further in may lie higher.", "in_rev-vdW-DF2": {"bonded": "Si to 1 Co; H to 1 Co (×3); Si to 1 Co and 1 Si (×2)", "bonded_on_the_clean_face": "Si to 1 Co; H to 1 Co (×3); Si to 1 Co and 1 Si (×2)", "bonds_to_the_slab_Å": {"Si1–Co(s)": [2.3], "H4–Co(s)": [1.51], "Si5–Co(s)": [2.27], "Si5–Si(s)": [2.5], "H7–Co(s)": [1.53], "Si8–Co(s)": [2.27], "Si8–Si(s)": [2.41], "H11–Co(s)": [1.54]}, "own_bonds_Å": {"Si1–H2": 1.51, "Si1–H3": 1.51, "Si1–H4": 1.87, "Si1–Si5": 2.39, "Si5–H6": 1.52, "Si5–H7": 1.81, "Si5–Si8": 2.71, "Si8–H9": 1.5, "Si8–H10": 1.49, "Si8–H11": 1.76}, "bader_charge_e": -0.19, "bader_charges_e": {"Si1": 1.56, "Si5": 0.85, "Si8": 1.59}, "work_function_eV": {"the_layer_alone": 3.44, "with_it": 3.58}, "wavenumbers_cm-1": "106 142 161 180 234 245 268 289 313 375 389 414 427 440 529 577 624 644 664 677 752 876 880 910 966 1749 1840 1882 1994 2027 2052 2101 2171", "to_the_nearest_spectators_Å": ["H4–H(l) 1.99", "Si1–H(l) 2.88"], "structure_Å": "Si1 0.00 0.00 1.93; H2 -0.86 0.07 3.18; H3 1.17 -0.82 2.41; H4 -1.19 -1.31 1.32; Si5 1.02 2.16 1.79; H6 1.49 2.53 3.19; H7 2.69 2.65 1.30; Si8 -0.32 4.51 1.88; H9 0.88 5.05 2.59; H10 -1.37 4.15 2.89; H11 -0.94 6.07 1.35; Co(s) -0.87 -0.77 -0.06; Si(s) 0.05 3.33 -0.19; Co(s) 2.24 2.31 -0.12; Co(s) -0.92 5.50 -0.08; H(l) -2.09 -2.18 2.87; H(l) -2.49 1.44 2.15"}, "notes": ["Some of the clean face's values are from a cell of another width."], "doubts": ["Some of these results are doubtful; see the notes after them."], "notes_on_the_results": {"doubts": ["In rev-vdW-DF2 1 of 4 starts of Si3H8* didn't stay as they were. The lowest of those became SiH3SiH2SiH2* + H*, 0.19 eV above the given state, which may be short-lived.", "On PET-MAD 23 of 56 starts of Si3H8* broke up, so it may split where it reaches the slab, as most of those starts put it in a ready hole in the layer. Its state is only the lowest that stayed whole.", "In rev-vdW-DF2 2 of 4 starts of Si3H8* on the clean face didn't stay as they were. The lowest of those became SiH3SiH2SiH2* + H*, 0.19 eV above the given state, which may be short-lived.", "On PET-MAD 58 of 112 starts of Si3H8* on the clean face broke up, so it may split as it lands. Its state is only the lowest that stayed whole."]}, "run_times": ["a search for a fragment's layers with the learned potential PET-MAD (236 atoms): 4,004 s on 16 vCPUs (AMD EPYC).", "anneals by molecular dynamics, and relaxations with a learned potential, and not DFT (182 atoms): 47 s on one shared H100.", "relaxations with a learned potential, and not DFT, 2 runs (182 to 193 atoms): 2 to 3 s each on one shared H100.", "rev-vdW-DF2 relaxation of a slab in our DFT code, 8 runs (182 to 193 atoms): 277 to 525 s each on 16 vCPUs (AMD EPYC).", "rev-vdW-DF2 single point on a slab in our DFT code, with a search for lower electronic states, 6 runs (182 to 193 atoms): 59 to 6,111 s each on 16 vCPUs (AMD EPYC, Intel Xeon).", "a search for a fragment's poses with the learned potential PET-MAD (139 atoms): 1,536 s on 16 vCPUs (AMD EPYC).", "a search for a fragment's poses among spectators with the learned potential PET-MAD (193 atoms): 3,159 s on 16 vCPUs (Intel Xeon).", "r²SCAN+rVV10 single point on a slab in our DFT code, with a search for lower electronic states, 4 runs (182 to 193 atoms): 234 to 472 s each on 16 vCPUs (AMD EPYC, Intel Xeon).", "optB88-vdW single point on a slab in our DFT code, with a search for lower electronic states, 4 runs (182 to 193 atoms): 60 to 139 s each on 16 vCPUs (AMD EPYC, Intel Xeon).", "RPBE single point on a slab in our DFT code, with a search for lower electronic states, 4 runs (182 to 193 atoms): 44 to 92 s each on 16 vCPUs (AMD EPYC, Intel Xeon).", "rev-vdW-DF2 force constants of an adsorbate by finite differences in our DFT code, 2 runs (193 atoms): 681 to 886 s each on 16 vCPUs (AMD EPYC).", "rev-vdW-DF2 relaxation with a molecule's height held in our DFT code, with the learned potential PET-MAD choosing the steps, 2 runs (193 atoms): 312 to 499 s each on 16 vCPUs (AMD EPYC, Intel Xeon)."]}